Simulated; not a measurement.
{"material": "amorphous Si₂N₂O", "defect": "Al in place of Si", "method": "These results are calculated by density functional theory, in the hybrid HSE06 unless a key names another functional. The film is modelled by 6 periodic cells, with no surface, which were chosen from 32 for a low energy, a wide gap and few dangling bonds. First the learned potential PET-MAD-S 1.6 quenched 1 from the melt at about 60 K/ps, with springs to keep hot anions from pairing; learned NEP potentials quenched 5 from the melt at about 4 K/ps and a chosen density, with springs against gas molecules, and the learned PET-MAD-S 1.6 annealed those. r²SCAN then aged each by keeping whichever of over 100 local disturbances lowered it, and r²SCAN+rVV10 relaxed it to zero stress. Plain r²SCAN then relaxed its atoms once more. Each site is a random Si atom of a cell. The film only relaxes about the defect, and isn't melted or annealed with it, so an impurity that was there during growth may be bonded otherwise. Our plane-wave PAW DFT code relaxed each charge at fixed volume and spin, first in r²SCAN (500 eV) from distorted starts and from the neighbouring charges' structures, and then in HSE06 (450 eV) from the best of those, at the k-point (¼, ¼, ¼), with Γ too for the band edges. Spin–orbit coupling and zero-point motion are left out. Charged cells have Kumagai and Oba's correction, and vertical levels that of Gake et al., both in our own code, with the film's dielectric constants from perturbation theory in r²SCAN, at Γ in one to three of its cells.", "known_error": "In our tests, mostly on vacancies, H and main-group guests in oxides and nitrides, a site's thermodynamic level in HSE06 moved by 0.05 eV in VASP at the same structures (root mean square), by 0.2 in a cell four times as large, and by 0.2 with 60% more starts, which moved a mean of six sites by 0.1. Most hardly moved, and a few by 1 eV or more. Those starts moved HSE06's vertical levels by 0.4 eV, and formation energies in both HSE06 and r²SCAN by 0.2, apart from two sites in Si₃N₄. Where we compared them, HSE06's gaps of such cells lay from about 1.5 eV under measured ones (SiO₂ and AlN) to about 1 over (Nb₂O₅), so whether a level near an edge is in a real film's gap isn't settled.", "check_against_measurements": "We found no measured level of an identified defect in an amorphous nitride. In HSE06, eleven vertical levels in amorphous oxides were 0.9 eV from measured absorption, photoemission and detrapping energies (root mean square), which misses our bar of 0.6, though an absorption also has the attraction that these leave out. The error in a change was 1.2 eV, against 2.1 for predicting none. HSE06's thermodynamic levels in two silicate glasses failed against redox potentials in melts: under 80% of pairs were in order, and changes were worse than predicting none. A melt compensates each charge and these cells don't, and the errors follow the defect's charge, by about 1 eV for each unit.", "definitions": "A level is the Fermi level at which two relaxed charges are equal in energy, whatever barrier lies between them. A vertical level keeps the atoms of its first charge, and has no attraction between electron and hole. Each method's edges are its own highest filled and lowest empty levels of the same cell with nothing added. They can be tail states, and they and the film's own traps can lie on the miscoordinated atoms that a fast quench leaves. U is the level at which a charge gains an electron less that at which it loses one. It is given only at sites where every carrier is on or beside the defect, and the spin on the Al changes in both steps with no bond between anions made or broken, so its mean needn't be the difference of the mean levels. A carrier counts as spread if under about half of it lies in a sphere of 15 atoms' volume. So small a cell can't hold a shallow, hydrogen-like state. A state with no unpaired electron is spin-restricted. Each method has its own state of each charge, which is the lowest that it found, except that one with a spread carrier has to be 0.7 eV lower to count, and one with a carrier trapped elsewhere 0.5 eV. Charges that weren't tried can be lower, as the film itself can trap further carriers. A bond is any contact within 0.45 Å of the covalent radii's sum that no third atom bridges at over 80°. Formation energies have the Fermi level at the method's own valence edge, and exchange atoms with fcc Al and Si. They leave out what the glass itself gained, where undoing the defect shows a gain. If the Al held all the change, its formal valence would be the charge plus 4. An atom's spin or share is that in its Voronoi cell.", "charges_tried": ["0", "−1"], "site": "4 of 6", "place_angstrom": [4.96, 1.43, 6.0], "bonds_of_the_Si_that_was_there_in_r2scan": "N at 1.74, N at 1.75, N at 1.78, N at 1.79 Å", "the_host_cells_atoms_by_number_of_bonds_in_r2scan": {"N": {"2": 1, "3": 42, "4": 1}, "O": {"2": 21, "3": 1}, "Si": {"4": 43, "5": 1}}, "structure_before_relaxing_made_from_the_r2scan_host": {"lattice_angstrom": [[10.914, -0.054, 0.13], [-0.053, 10.966, 0.241], [0.13, 0.241, 10.804]], "positions_angstrom": {"N1": [7.07, 7.89, 7.65], "N2": [8.35, 8.56, 3.06], "N3": [9.15, 5.31, 3.82], "N4": [4.66, 2.95, 1.29], "N5": [0.16, 7.31, 9.92], "N6": [0.18, 7.77, 3.77], "N7": [9.4, 1.36, 2.13], "N8": [4.72, 7.59, 9.45], "N9": [7.15, 4.11, 5.3], "N10": [1.96, 6.48, 0.44], "N11": [10.13, 6.5, 1.86], "N12": [2.48, 6.41, 8.42], "N13": [0.32, 10.53, 9.38], "N14": [7.04, 9.57, 5.29], "N15": [10.69, 0.41, 7.08], "N16": [4.58, 2.88, 9.33], "N17": [0.65, 8.8, 1.21], "N18": [1.11, 5.06, 3.79], "N19": [4.57, 0.67, 7.57], "N20": [6.7, 1.43, 5.86], "N21": [6.26, 9.37, 9.93], "N22": [10.74, 10.15, 3.73], "N23": [9.74, 8.45, 8.15], "N24": [2.72, 9.41, 2.91], "N25": [6.81, 4.29, 10.28], "N26": [9.08, 0.67, 4.9], "N27": [0.22, 2.04, 4.36], "N28": [8.83, 8.58, 10.92], "N29": [4.14, 2.86, 6.56], "N30": [2.09, 1.67, 8.58], "N31": [4.63, 4.91, 4.65], "N32": [6.81, 4.12, 2.55], "N33": [9.22, 5.74, 6.67], "N34": [9.28, 2.9, 6.58], "N35": [4.42, 7.42, 1.33], "N36": [1.86, 0.17, 0.3], "N37": [9.03, 4.03, 0.93], "N38": [4.16, 11.0, 5.42], "N39": [3.83, 0.69, 2.48], "N40": [4.1, 5.25, 10.42], "N41": [7.07, 0.14, 3.15], "N42": [5.15, 9.08, 3.41], "N43": [2.75, 3.19, 3.56], "N44": [4.99, 5.14, 7.8], "O45": [4.12, 9.87, 0.55], "O46": [9.26, 8.27, 5.68], "O47": [2.71, 5.19, 6.16], "O48": [7.08, 1.91, 0.96], "O49": [8.5, 10.62, 9.13], "O50": [2.2, 10.32, 7.25], "O51": [0.53, 4.55, 7.42], "O52": [0.39, 3.21, 2.02], "O53": [0.66, 7.03, 6.59], "O54": [3.16, 6.91, 3.8], "O55": [2.4, 3.08, 10.89], "O56": [7.64, 10.5, 0.95], "O57": [7.62, 6.35, 1.67], "O58": [9.33, 3.99, 8.99], "O59": [6.92, 3.19, 7.84], "O60": [5.27, 2.46, 3.88], "O61": [7.24, 6.82, 5.12], "O62": [8.61, 6.26, 9.69], "O63": [4.64, 9.01, 7.33], "O64": [10.91, 2.27, 10.65], "O65": [2.31, 8.95, 9.78], "O66": [3.49, 5.1, 2.18], "Si67": [10.14, 1.57, 5.9], "Si68": [4.92, 8.69, 10.79], "Si69": [10.18, 0.81, 3.57], "Si70": [3.12, 10.66, 1.51], "Si71": [9.83, 4.28, 7.47], "Si72": [10.1, 2.67, 1.21], "Si73": [4.06, 10.4, 3.85], "Si74": [8.49, 4.71, 10.17], "Si75": [4.24, 4.56, 6.29], "Si76": [7.34, 8.14, 6.09], "Si77": [5.95, 3.99, 4.05], "Si78": [0.45, 7.12, 0.78], "Si79": [3.76, 2.05, 8.1], "Si80": [3.02, 5.13, 3.75], "Si81": [7.46, 0.29, 4.84], "Si82": [9.49, 7.61, 9.65], "Si83": [1.08, 3.31, 3.5], "Si84": [1.27, 9.93, 10.63], "Si85": [6.85, 9.4, 3.58], "Si86": [3.91, 3.59, 10.72], "Si87": [3.82, 10.33, 7.02], "Si88": [7.53, 2.85, 6.39], "Si89": [4.01, 2.37, 2.79], "Si90": [1.83, 7.37, 9.63], "Si91": [4.12, 6.09, 8.93], "Si92": [8.19, 5.49, 5.26], "Si93": [9.91, 10.19, 8.44], "Si94": [7.82, 0.76, 1.75], "Si95": [9.74, 8.76, 4.12], "Si96": [0.96, 9.08, 2.88], "Si97": [5.79, 8.5, 8.45], "Si98": [8.3, 4.97, 2.28], "Si99": [8.69, 7.56, 1.66], "Si100": [5.88, 3.93, 8.82], "Si101": [3.5, 6.02, 0.91], "Si102": [1.57, 5.78, 7.13], "Si103": [6.31, 3.32, 1.07], "Si104": [1.55, 1.88, 10.25], "Si105": [3.93, 7.98, 2.88], "Si106": [10.0, 7.32, 6.88], "Si107": [7.79, 9.88, 10.4], "Si108": [1.26, 0.34, 7.84], "Si109": [10.73, 6.05, 3.49], "Al110": [4.96, 1.43, 6.0]}}, "gap_in_hse06_ev": 4.78, "gap_in_r2scan_ev": 3.81, "levels": [{"charges": "0/−1", "above_valence_edge_in_hse06_ev": 0.87, "below_conduction_edge_in_hse06_ev": 3.91, "above_valence_edge_in_r2scan_ev": 0.31, "notes_on_hse06": ["Here the spin changes on the atoms beside the Al, and hardly on the Al itself."]}], "vertical_levels": [{"from_charge": "0", "to_charge": "−1", "above_valence_edge_in_hse06_ev": 2.49, "below_conduction_edge_in_hse06_ev": 2.29}], "states_in_hse06": [{"charge": "0", "unpaired_electrons": 1, "carriers": "on or beside the defect", "lowest_of_the_charges_tried_at_fermi_levels": "below 0.87 eV", "formation_energy_in_r2scan_ev": 0.74, "bonds_of_the_added_Al": "N at 1.83, O at 1.86, N at 1.86, N at 1.86 Å", "atoms_with_most_spin": [{"atom": "N19", "spin": 0.81, "from_the_added_atom_angstrom": 2.7, "bonds": "Si at 1.70, Si at 1.71 Å"}], "other_minima": [{"uncorrected_energy_over_this_in_hse06_ev": 0.38, "unpaired_electrons": 1}], "unpaired_electrons_tried_in_either_method": [1], "starts": {"HSE06": 4, "r²SCAN": 8}, "largest_force_ev_per_angstrom": 0.025, "relaxed_positions_of_atoms_that_moved_over_0.15_angstrom": {"N19": [4.42, 0.56, 7.87], "Al110": [4.91, 1.66, 5.51]}}, {"charge": "−1", "unpaired_electrons": 0, "lowest_of_the_charges_tried_at_fermi_levels": "above 0.87 eV", "formation_energy_in_r2scan_ev": 1.05, "correction_included_in_hse06_ev": 0.3, "bonds_of_the_added_Al": "N at 1.86, N at 1.87, N at 1.91, N at 1.96, O at 2.17 Å", "unpaired_electrons_tried_in_either_method": [0], "starts": {"HSE06": 1, "r²SCAN": 7}, "largest_force_ev_per_angstrom": 0.006, "relaxed_positions_of_atoms_that_moved_over_0.15_angstrom": {"N29": [4.01, 2.95, 6.59], "N38": [4.04, 10.91, 5.38], "O47": [2.72, 5.34, 6.11], "Al110": [4.92, 1.51, 5.84]}}]}